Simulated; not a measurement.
{"material": "amorphous Y₀.₇Zr₀.₃O₁.₆₅ on GaN", "family": "amorphous insulators on GaN and silicon carbide", "design": {"channel": "GaN", "host": "Y", "guest": "Zr", "share": 0.3, "nitrogen": 0}, "what": "one cell of amorphous Y₀.₇Zr₀.₃O₁.₆₅", "formula": "Y26Zr11O61", "method": "Quenched from the melt with the learned potential PET-MAD, which also gave the vibrations, and relaxed with its cell in r²SCAN (our DFT code). The gap with vibrations is from one snapshot, so its difference from the gap at rest is noisy. A gap is at Γ. It passes over one filled level for every 20 anions, and up to as many empty ones that are spread over fewer than ten atoms. The optical permittivity is from r²SCAN in VASP.", "check_against_measurements": {"summary": "Barriers for holes were compared with 18 photoemission values from three groups, mostly of simple oxides on GaN. A change of insulator within one group's values was 0.63 eV off, against 1.03 eV for predicting no change, but among the metal oxides alone it was hardly better than predicting no change. Barriers for electrons failed the same check (1.6 eV off, no better than no change), and oxynitrides, the interface's own dipole and the other properties are unchecked.", "properties": {"barrier for holes": {"bar": "missed, with an error in a change of 0.63 eV, where 0.5 was allowed and predicting no change gives 1.03", "least_change_taken_as_resolved": "0.65 eV"}}, "failed": {"barrier for electrons": "an error in a change of 1.63 eV, against a bar of 0.50 and 1.60 for predicting no change"}}, "known_limit": "Against 12 measured cases on GaN and SiC, ten of this method's conduction edges were within about 0.8 eV, as often high as low. MgO's was about 3 eV too low, and that of an oxide of Al and Ti 1.5 eV too high. So a change in the barrier for electrons between insulators was no better than predicting none.", "caveats": ["By our own rule, a cell is partly crystallised if its cations' strongest Bragg peak is over half a perfect crystal's. Glassy ones have 0.15 to 0.4 of it, and some lie between.", "The hybrid's gaps of these glasses can miss those of real films by about 2 eV either way. Silica's is 9.9 eV against a measured 8.9 (Afanas'ev and Stesmans, 2000), and MgO's barriers on GaN are 2.3 eV for holes and 0.1 for electrons, against a measured 1.2 and 2.8 (Supardan and colleagues, 2019)."], "quench_ps": 13.8, "partly_crystallised": false, "density_g_cm3": 5.085, "optical_permittivity_zz": 4.004, "gap_ev": {"r2scan": 4.462, "hse06": 5.513, "dielectric_dependent_pbe0": 6.264, "dielectric_dependent_pbe0_with_vibrations": 6.125}, "cations": {"Y": {"anions_around": 6.5, "median_bond_angstrom": 2.3}, "Zr": {"anions_around": 5.818, "median_bond_angstrom": 2.106}}, "largest_force_left_ev_angstrom": 0.038, "structure_from_learned_potential": {"lattice_angstrom": [[11.224, 0.0, 0.0], [0.0, 11.224, 0.0], [0.0, 0.0, 11.224]], "sites_fractional": [["Y", 0.4848, 0.1455, 0.5276], ["Y", 0.6028, 0.6879, 0.0372], ["Y", 0.7712, 0.9236, 0.0923], ["Zr", 0.2346, 0.1774, 0.0816], ["Zr", 0.7134, 0.9679, 0.5034], ["O", 0.0751, 0.01, 0.5161], ["O", 0.3211, 0.0475, 0.6006], ["Y", 0.8068, 0.8384, 0.8084], ["O", 0.0909, 0.0942, 0.7954], ["O", 0.2783, 0.8715, 0.8475], ["O", 0.4885, 0.5662, 0.5986], ["O", 0.3439, 0.7331, 0.0943], ["O", 0.6639, 0.7303, 0.7156], ["Y", 0.3267, 0.5552, 0.1858], ["O", 0.3656, 0.1131, 0.3719], ["O", 0.1187, 0.7761, 0.9994], ["O", 0.4326, 0.4547, 0.8043], ["O", 0.1772, 0.4652, 0.277], ["Zr", 0.2912, 0.7001, 0.9203], ["O", 0.8979, 0.3031, 0.312], ["Zr", 0.4084, 0.3912, 0.9735], ["O", 0.1424, 0.5469, 0.561], ["Y", 0.9646, 0.6867, 0.1056], ["O", 0.6574, 0.3565, 0.2751], ["Y", 0.0336, 0.3742, 0.5931], ["O", 0.9435, 0.5443, 0.2433], ["Y", 0.8533, 0.5407, 0.8626], ["Y", 0.7981, 0.6476, 0.568], ["O", 0.45, 0.0863, 0.8139], ["O", 0.6341, 0.0741, 0.1274], ["O", 0.0754, 0.2749, 0.0049], ["O", 0.5581, 0.2969, 0.9973], ["O", 0.9175, 0.6692, 0.7311], ["O", 0.6864, 0.5691, 0.4224], ["O", 0.9967, 0.5205, 0.9979], ["Zr", 0.6658, 0.4157, 0.0884], ["Y", 0.547, 0.4359, 0.4586], ["O", 0.4695, 0.7036, 0.8678], ["O", 0.9124, 0.9589, 0.9296], ["O", 0.7074, 0.8021, 0.4568], ["Y", 0.4877, 0.004, 0.2441], ["O", 0.3459, 0.0386, 0.1197], ["O", 0.9067, 0.492, 0.4797], ["O", 0.4935, 0.517, 0.0816], ["Y", 0.2191, 0.8774, 0.1567], ["Y", 0.1236, 0.4184, 0.8822], ["Y", 0.2735, 0.1595, 0.754], ["Y", 0.7487, 0.1718, 0.2643], ["O", 0.6297, 0.2783, 0.5572], ["O", 0.8543, 0.0329, 0.3947], ["Y", 0.0217, 0.1494, 0.3701], ["O", 0.598, 0.8208, 0.1853], ["O", 0.2655, 0.5199, 0.9891], ["O", 0.8782, 0.824, 0.21], ["O", 0.9744, 0.7312, 0.4995], ["O", 0.6377, 0.9178, 0.9041], ["Y", 0.3135, 0.483, 0.6416], ["Y", 0.7667, 0.2946, 0.6922], ["Zr", 0.2638, 0.9525, 0.458], ["O", 0.823, 0.3317, 0.074], ["O", 0.1073, 0.7364, 0.2552], ["O", 0.1299, 0.0274, 0.0377], ["O", 0.2911, 0.2591, 0.9244], ["O", 0.724, 0.4916, 0.694], ["Y", 0.2767, 0.2981, 0.3471], ["Zr", 0.0944, 0.7168, 0.649], ["Y", 0.9184, 0.1613, 0.9732], ["Zr", 0.0992, 0.9256, 0.8947], ["O", 0.4435, 0.5628, 0.3381], ["O", 0.9475, 0.3921, 0.7753], ["O", 0.396, 0.8632, 0.358], ["O", 0.8219, 0.9642, 0.6509], ["O", 0.6658, 0.5246, 0.9248], ["O", 0.7167, 0.5673, 0.172], ["O", 0.0329, 0.8717, 0.7315], ["O", 0.7609, 0.181, 0.8489], ["O", 0.2131, 0.8018, 0.5466], ["Y", 0.5974, 0.1167, 0.9344], ["Y", 0.074, 0.5906, 0.3833], ["Y", 0.556, 0.7216, 0.35], ["Zr", 0.5733, 0.5756, 0.757], ["O", 0.9182, 0.2065, 0.5997], ["O", 0.3388, 0.3248, 0.1472], ["O", 0.13, 0.2696, 0.4662], ["O", 0.5694, 0.9825, 0.6103], ["O", 0.1452, 0.9737, 0.3135], ["O", 0.6143, 0.0738, 0.3864], ["Y", 0.9799, 0.8698, 0.3616], ["Y", 0.017, 0.3775, 0.1608], ["O", 0.1338, 0.2193, 0.226], ["Y", 0.4856, 0.8993, 0.7702], ["O", 0.3844, 0.3393, 0.5109], ["Zr", 0.8027, 0.4701, 0.3248], ["Zr", 0.9821, 0.0459, 0.6551], ["O", 0.1987, 0.6217, 0.7758], ["O", 0.1966, 0.3414, 0.712], ["O", 0.8034, 0.7297, 0.9792], ["O", 0.875, 0.0872, 0.1438]]}, "structure_after_r2scan": {"lattice_angstrom": [[11.23, 0.335, 0.102], [0.335, 11.094, 0.233], [0.102, 0.233, 11.262]], "sites_fractional": [["Y", 0.4815, 0.1419, 0.5313], ["Y", 0.5846, 0.7193, 0.0266], ["Y", 0.7789, 0.9298, 0.0863], ["Zr", 0.2323, 0.1754, 0.0842], ["Zr", 0.7181, 0.9613, 0.4956], ["O", 0.0793, 0.0097, 0.5187], ["O", 0.3291, 0.0286, 0.6111], ["Y", 0.8085, 0.8301, 0.8087], ["O", 0.0787, 0.0964, 0.7917], ["O", 0.2729, 0.8822, 0.8427], ["O", 0.4886, 0.5573, 0.6028], ["O", 0.3605, 0.7426, 0.0798], ["O", 0.663, 0.7305, 0.7153], ["Y", 0.3149, 0.5768, 0.1923], ["O", 0.3623, 0.1069, 0.3803], ["O", 0.1273, 0.775, 0.0004], ["O", 0.4297, 0.4603, 0.8153], ["O", 0.1748, 0.4618, 0.2688], ["Zr", 0.2894, 0.7019, 0.9124], ["O", 0.8924, 0.3033, 0.3032], ["Zr", 0.4054, 0.39, 0.9881], ["O", 0.1387, 0.5385, 0.5665], ["Y", 0.9754, 0.689, 0.1013], ["O", 0.6575, 0.3592, 0.2763], ["Y", 0.0353, 0.367, 0.6082], ["O", 0.9352, 0.55, 0.244], ["Y", 0.8487, 0.5236, 0.88], ["Y", 0.7966, 0.6418, 0.5731], ["O", 0.4567, 0.0941, 0.8052], ["O", 0.6321, 0.0768, 0.1275], ["O", 0.0783, 0.2758, 0.0067], ["O", 0.5678, 0.3055, 0.0034], ["O", 0.9166, 0.6571, 0.7343], ["O", 0.6832, 0.5593, 0.4378], ["O", 0.0061, 0.5244, 0.9976], ["Zr", 0.6538, 0.4356, 0.0947], ["Y", 0.539, 0.4336, 0.4532], ["O", 0.4641, 0.7127, 0.8553], ["O", 0.9074, 0.9631, 0.9222], ["O", 0.7118, 0.7963, 0.4482], ["Y", 0.491, 0.0045, 0.2466], ["O", 0.3491, 0.0316, 0.1198], ["O", 0.9065, 0.4825, 0.4823], ["O", 0.4813, 0.5184, 0.0867], ["Y", 0.2263, 0.8797, 0.1528], ["Y", 0.1341, 0.421, 0.8846], ["Y", 0.2704, 0.1461, 0.7634], ["Y", 0.7467, 0.1704, 0.2587], ["O", 0.6237, 0.2725, 0.5567], ["O", 0.8597, 0.0326, 0.3873], ["Y", 0.0206, 0.1566, 0.3798], ["O", 0.6017, 0.8332, 0.1802], ["O", 0.2619, 0.5267, 0.9987], ["O", 0.9016, 0.8378, 0.2043], ["O", 0.9717, 0.7259, 0.4982], ["O", 0.6308, 0.9092, 0.91], ["Y", 0.3164, 0.4784, 0.6456], ["Y", 0.7583, 0.2914, 0.6827], ["Zr", 0.2721, 0.9447, 0.4613], ["O", 0.8229, 0.3712, 0.0498], ["O", 0.1307, 0.7207, 0.2544], ["O", 0.1343, 0.0268, 0.0333], ["O", 0.2953, 0.2588, 0.9271], ["O", 0.7261, 0.4861, 0.7088], ["Y", 0.2743, 0.2946, 0.3455], ["Zr", 0.0885, 0.7093, 0.647], ["Y", 0.9176, 0.1825, 0.9514], ["Zr", 0.0924, 0.9287, 0.8958], ["O", 0.4401, 0.5683, 0.3349], ["O", 0.9524, 0.3717, 0.7946], ["O", 0.4071, 0.858, 0.3633], ["O", 0.8244, 0.9556, 0.6426], ["O", 0.6572, 0.5494, 0.9336], ["O", 0.6908, 0.5829, 0.193], ["O", 0.0316, 0.8634, 0.7374], ["O", 0.7517, 0.1808, 0.8426], ["O", 0.2079, 0.7934, 0.5433], ["Y", 0.5927, 0.1202, 0.9349], ["Y", 0.0684, 0.5757, 0.3859], ["Y", 0.5715, 0.7116, 0.3362], ["Zr", 0.5689, 0.5765, 0.7599], ["O", 0.917, 0.2059, 0.5935], ["O", 0.3425, 0.3051, 0.1496], ["O", 0.1263, 0.2757, 0.4677], ["O", 0.5789, 0.9794, 0.6078], ["O", 0.1547, 0.9686, 0.315], ["O", 0.6143, 0.0759, 0.3839], ["Y", 0.9953, 0.8685, 0.3604], ["Y", 0.0122, 0.3801, 0.1562], ["O", 0.132, 0.2182, 0.2304], ["Y", 0.4854, 0.9036, 0.7614], ["O", 0.3803, 0.3375, 0.5065], ["Zr", 0.7983, 0.4713, 0.3275], ["Zr", 0.9784, 0.0384, 0.6543], ["O", 0.2027, 0.6185, 0.7746], ["O", 0.2033, 0.3336, 0.7155], ["O", 0.8126, 0.7321, 0.9859], ["O", 0.8656, 0.1059, 0.1195]]}, "run_times": ["r²SCAN and HSE06 on the channel's crystal in our DFT code (4 atoms): 11 s on 16 vCPUs (Intel Xeon).", "melt, quench and vibrations of the glass with PET-MAD, 6 runs (98 atoms): 1,967 to 2,085 s each on 4 vCPUs (AMD EPYC).", "r²SCAN relaxation of the glass in our DFT code, 6 runs (98 atoms): 103 to 769 s each on 16 vCPUs (AMD EPYC, Intel Xeon).", "levels of the glass in our DFT code, once with HSE06 and twice with dielectric-dependent PBE0, 6 runs (98 atoms): 238 to 758 s each on 16 vCPUs (AMD EPYC, Intel Xeon).", "melt and quench of the insulator on the channel with PET-MAD, 10 runs (283 atoms): 1,321 to 1,735 s each on 16 vCPUs (AMD EPYC).", "r²SCAN relaxation of the stack in our DFT code, 10 runs (373 atoms): 359 to 1,157 s each on 16 vCPUs (AMD EPYC, Intel Xeon)."]}